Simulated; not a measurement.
{"formula": "Hf2CuGe2", "space_group": "C2/m", "property": "relaxed structure and formation energy", "method": {"name": "r²SCAN", "program": "dft", "known_error": "On alloys and other crystals with few anions or none in our tests, it missed measured formation enthalpies by 0.05 eV per atom and volumes by 1.5% on average. Its competing phases and elements may have used any of our builds. Put on one zero, their energies agreed within 0.13 meV per atom in nine of ten, but about one magnetic run in fifty ended in another state."}, "notes": ["A learned potential took the relaxation's first steps, and DFT finished it. No distortion of lower symmetry was looked for, except any that an order of spins or orbitals brings, so the crystal may be unstable against one.", "The values with spin–orbit coupling rest on a further run, with no atom moved. All the others leave it out.", "The hull is built from a list of measured and predicted phases of these elements, in the same method. Most of those were relaxed by a learned potential and then loosely by DFT, which in a few left the potential's cell as it was.", "In our tests the cohesive energies of 22 transition metals missed by 0.4 eV per atom on average, and a compound carries its elements' errors in proportion.", "The states at the Fermi level are averaged over about 0.1 eV.", "A label such as Hf1 counts that element's sites, in the structure's order.", "The formation energy is relative to hcp Hf, fcc Cu and diamond Ge.", "Our list of phases has no other structure of this formula, so none was compared."], "values": {"formation_energy_eV_per_atom": -0.586, "energy_above_hull_meV_per_atom": 21, "cohesive_energy_eV_per_atom": 5.46, "band_gap_eV": 0.0, "states_at_fermi_level_per_eV_per_atom": 0.37, "unenhanced_sommerfeld_coefficient_mJ_per_K2_per_mol_of_atoms": 0.88, "density_g_per_cm3": 11.25, "volume_Å3_per_atom": 16.7, "magnetic_order": "none", "formation_energy_with_spin_orbit_eV_per_atom": -0.585, "band_gap_with_spin_orbit_eV": 0.0, "states_at_fermi_level_with_spin_orbit_per_eV_per_atom": 0.38, "dimensions_of_bonding": 3, "is_polar": false, "nearest_neighbours_Å": {"Cu–Ge": 2.36, "Hf–Ge": 2.74}, "neighbours": {"Hf1": "6 Ge (2 at 2.74, 2 at 2.85 and 2 at 2.87 Å), 4 Cu (2 at 2.87, 1 at 2.92 and 1 at 3.34 Å) and 5 Hf at 3.32 to 3.72 Å [1 more Ge at 3.33 Å]", "Hf2": "6 Ge at 2.75 to 3.00 Å, 2 Cu at 2.89 Å and 7 Hf at 3.36 to 3.72 Å", "Cu": "4 Ge (2 at 2.36, 1 at 2.40 and 1 at 2.52 Å) and 6 Hf (5 at 2.87 to 2.92 and 1 at 3.34 Å)", "Ge1": "3 Cu (2 at 2.36 and 1 at 2.52 Å), 1 Ge at 2.63 Å and 5 Hf (1 at 2.83, 2 at 2.85 and 2 at 2.87 Å)", "Ge2": "1 Cu at 2.40 Å, 1 Ge at 2.53 Å and 7 Hf at 2.74 to 3.00 Å"}, "shortest_distances_of_other_pairs_Å": {"Cu–Cu": 3.45}, "lowest_mixture_of_other_formulas": [{"formula": "HfCuGe", "space_group": "I4/mmm", "share_of_atoms": 0.545, "formation_energy_eV_per_atom": -0.549, "structure_is_from": "the Materials Project"}, {"formula": "Hf5Ge4", "space_group": "Pnma", "share_of_atoms": 0.327, "formation_energy_eV_per_atom": -0.763, "structure_is_from": "the Materials Project"}, {"formula": "Hf2CuGe4", "space_group": "Cmcm", "share_of_atoms": 0.127, "formation_energy_eV_per_atom": -0.449, "structure_is_from": "the Materials Project"}], "energy_above_that_mixture_meV_per_atom": 21}, "structure": {"cell": {"a": 10.088, "b": 3.846, "c": 9.663, "beta": 117}, "sites": [["Hf", "4i", 0.0113, 0, 0.1766], ["Hf", "4i", 0.193, 0, 0.6082], ["Cu", "4i", 0.2951, 0, 0.1637], ["Ge", "4i", 0.3536, 0, 0.9364], ["Ge", "4i", 0.4667, 0, 0.6114]], "relaxed_in": "r²SCAN", "before_relaxation": {"source": "a calculated one from the Alexandria database", "space_group": "C2/m", "cell": {"a": 10.154, "b": 3.87, "c": 9.722, "beta": 116.83}, "sites": [["Hf", "4i", 0.0114, 0, 0.1766], ["Hf", "4i", 0.1925, 0, 0.6078], ["Cu", "4i", 0.2956, 0, 0.1654], ["Ge", "4i", 0.3538, 0, 0.9368], ["Ge", "4i", 0.4654, 0, 0.6112]]}}, "notes_on_the_results": {"notes": ["The relaxed crystal is itself among the listed phases, one from Alexandria.", "No lower state came from starting with parallel spins."]}, "run_times": {"relaxation_and_ground_state": ["The learned potential PET-MAD, first guess at the structure, which DFT may not use (10 atoms): 10 s on 4 vCPUs (Intel Xeon).", "r²SCAN single point, 5 runs (10 atoms): from 11 s (240 k-points, light settings) to 33 s (240 k-points, spin-polarised, light settings) on 4 vCPUs, summing to 1.8 min.", "r²SCAN relaxation (10 atoms, 240 k-points, 6 steps): 32 s on 4 vCPUs (Intel Xeon 6975P-C).", "r²SCAN single point with band energies (10 atoms, 288 k-points, bands at 432 k-points): 49 s on 4 vCPUs (Intel Xeon 6975P-C).", "r²SCAN single point with density of states (10 atoms, 135 k-points, 1,080-point k-mesh for the density of states): 39 s on 4 vCPUs (Intel Xeon 6975P-C).", "r²SCAN+SOC single point with density of states (10 atoms, 135 k-points, 1,080-point k-mesh for the density of states): 43 s on 16 vCPUs (AMD EPYC).", "Together these used 27 vCPU-minutes."]}}